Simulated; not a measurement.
{"formula": "Sc2MgP2", "space_group": "P4/mbm", "property": "Bader charges", "method": {"name": "r²SCAN, with Bader's analysis of the density", "program": "our DFT code", "known_error": "In our tests on over 100 crystals, our DFT code's and VASP's mean charges of an element differed by 0.01 e in the median, and by about 0.3 e at most, in perchlorates, where our DFT code's match a calculation with all the electrons."}, "notes": ["A Bader charge is not an oxidation state: in a salt it's usually smaller, and in an alloy it also counts how the atoms share the space.", "Our own script averages the atoms' charges, and gives any maximum of the density on a bond between two like atoms of a non-metal or metalloid to those atoms.", "Electrons between the atoms, as in an electride, count as an atom's unless the density has a maximum there."], "caution": "Some of these results are doubtful; see the notes after them.", "structure": {"cell": {"a": 7.054, "c": 3.572}, "sites": [["Sc", "4g", 0.1538, 0.6538, 0], ["Mg", "2b", 0, 0, 0.5], ["P", "4h", 0.3468, 0.8468, 0.5]], "relaxed_in": "r²SCAN", "starting_structure": "a calculated one from the Alexandria database"}, "values": {"mean_charges_e": {"Sc": 1.56, "Mg": null, "P": -2.09}, "mean_basin_volumes_Å3": {"Sc": 11.3, "Mg": 8.0, "P": 27.5}, "electrons_outside_the_atoms_per_formula_unit": null}, "ground_state": {"method": "r²SCAN", "program": "our DFT code", "energy_above_hull_meV_per_atom": 129, "magnetic_order": "none"}, "notes_on_the_results": {"notes": ["The density has maxima away from the nuclei, whose 0.32 electrons per formula unit belong to no atom.", "Some are so faint that a small change of the density could remove them. Mg has +1.38 e with them and about +1.06 without, so its charge is not settled.", "The basins leave out 4% of the cell, where the density is under 0.001 electrons per bohr³ or belongs to no atom."]}, "run_times": {"this_property": ["Our DFT code, r²SCAN single point with Bader charges (10 atoms, 504 k-points): 17 s on 4 vCPUs (AMD EPYC)."]}}